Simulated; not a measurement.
{"formula": "Sr5Ge2N6", "space_group": "C2/c", "property": "point defect", "of": {"defect": "interstitial H"}, "method": {"name": "r²SCAN supercell at one k-point, searched from several starting structures in PBEsol, corrected for its size, and set against HSE06's band edges", "program": "VASP 6.6.1, with our DFT code for the band edges and the permittivity, and pydefect 0.10.1 for the correction", "known_error": "Hydrogen's levels were 0.07 eV from measured ones on average in eight semiconductors; formation energies were 0.5 eV off for Schottky and Frenkel pairs, nearly all in halides, and a like calculation of neutral oxygen vacancies was 0.8 eV off."}, "notes": ["Charges from +1 to −1 were calculated, in a supercell of 78 atoms whose images lie 10.4 Å apart. There, at one mean-value k-point, away from Γ, VASP relaxed eleven defect structures with PBEsol, and then, with r²SCAN, the best at each charge that the defect held. A relaxation stops, often at its first step in the second functional, once it is predicted to gain under 4 meV more in the first or 8 meV in the second, and that gain is counted. One that runs out of steps may have up to 50 meV left. The size correction (after Kumagai and Oba) uses a static permittivity of 17 to 37 by axis.", "Only its likeliest places were calculated, so a lower one may have been missed. Only the nearest neighbours are listed, so longer bonds may be left out. HSE06 often makes so wide a gap too narrow, by a few tenths of an eV or, in the widest, by over 2 eV, so levels may lie further from one edge or both than is given, and one just inside the true gap may be missed. The edges' error also passes into the formation energies of charged states, and of those with a shallow or localised carrier.", "The remaining notes are on the crystal's structure and ground state.", "The gap in r²SCAN is typically 20 to 30% too narrow, by our tests."], "structure": {"cell": {"a": 10.381, "b": 6.556, "c": 13.561, "beta": 100.17}, "sites": [["Sr", "4e", 0, 0.1215, 0.25], ["Sr", "8f", 0.0581, 0.2344, 0.9968], ["Sr", "8f", 0.1553, 0.4122, 0.7155], ["Ge", "8f", 0.223, 0.3746, 0.4239], ["N", "8f", 0.0564, 0.4613, 0.373], ["N", "8f", 0.1484, 0.0435, 0.6483], ["N", "8f", 0.2169, 0.0744, 0.4364]], "relaxed_in": "r²SCAN", "starting_structure": "a calculated one from the Materials Project"}, "values": {"host_band_gap_eV": 2.51, "stable_charges": [1, -1], "transition_levels": [{"charges": "+1/-1", "above_valence_band_eV": 2.06, "below_conduction_band_eV": 0.45}], "formation_energy_with_fermi_level_at_valence_band_top_eV": {"+1": -0.82, "-1": 3.3}, "formation_energy_with_fermi_level_in_mid_gap_eV": 0.43, "growth_for_these_energies": {"chemical_potentials_from_elements_at_0_K_eV": {"H": -0.94}, "in_equilibrium_with": ["solid Sr₂GeN₂ from the Materials Project", "solid Sr₃GeN₃ from OQMD", "solid SrNH from the Materials Project"]}}, "ground_state": {"method": "r²SCAN", "program": "our DFT code", "energy_above_hull_meV_per_atom": 0, "magnetic_order": "none"}, "notes_on_the_results": {"notes": ["Aligned by the mean electrostatic potential, HSE06's valence-band top lies 0.54 eV below r²SCAN's, and its conduction-band bottom 0.09 eV above r²SCAN's, whose gap is 1.87 eV with the supercell's settings. Unless it is said below, a deep level stays put while those edges move, so its depth changes by that edge's shift.", "The level (+1/−1) takes more than one electron at once (negative U), and there the charge 0 lies 0.44 eV higher by a hydrogen-like estimate.", "At a charge of +1, it has 1 N at 1.03 Å. At a charge of −1, it has 4 Sr at 2.18 to 2.34 Å and 1 N at 2.54 Å.", "By these energies the crystal can't form from N₂ at 1000 K and 1 bar (−1.03 eV for N), so the growth that needs the least of that gas is taken, whether or not it is the best. From H₂ gas at 1000 K and 1 bar, whatever else that would form, H⁺ costs −1.05 eV with the Fermi level at the valence-band top.", "With the Fermi level less than 0.82 eV above the valence-band top its energy is below zero, so it would form until it had pushed the Fermi level back."]}, "run_times": {"this_property": ["Our DFT code, r²SCAN single point (26 atoms, 24 k-points): 23 s on 4 vCPUs (AMD EPYC).", "Our DFT code, HSE06 single point with band energies (26 atoms, 30 k-points, bands at 3 k-points): 4.0 min on 16 vCPUs (AMD EPYC).", "Our DFT code, r²SCAN single point with band energies (26 atoms, 50 k-points, bands at 4 k-points): 26 s on 16 vCPUs (Intel Xeon).", "Our DFT code, r²SCAN DFPT Γ-point phonons, permittivity and Born charges with their ground state (26 atoms, 32 k-points, further k-points of its own for the field's response): 2.4 min on 16 vCPUs (AMD EPYC).", "Our DFT code, r²SCAN DFPT Γ-point phonons with their ground state (26 atoms, 147 k-points): 4.1 min on 16 vCPUs (AMD EPYC).", "pydefect, finite-size charge corrections, 14 runs: 2 to 5 s each on 4 vCPUs (AMD EPYC), summing to 44 s.", "Its runs, timed or not, include those on the perfect crystal, and any on an element, but not those behind its hull of competing phases."]}}